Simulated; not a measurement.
{"material": "amorphous SiO₂/largely crystalline HfO₂ with an oxide layer of 50% Ga and 50% V", "family": "dipole layers between amorphous silica and largely crystalline hafnia", "design": {"dopant": "V", "codopant": "Ga", "share": 50}, "added_cations_1e14_per_cm2": {"Ga": 3.63, "V": 3.63}, "method": "Learned potentials made this structure. NEP89 quenched the two films, and PET-MAD relaxed them, and then, with every mass set to 25 u, melted the middle of the stack at 5000 K, held it at 3200 K for 4.5 ps, cooled it to 1400 K in 9 ps and then to 100 K, and relaxed it. r²SCAN at 500 eV (PAW, Γ point, dipole correction) then relaxed it for up to 12 steps, towards 0.12 eV/Å. Atoms tagged 0 stayed where the potentials put them, and those tagged 2 moved as one body. The undoped stacks' and crystalline oxides' values were calculated beforehand in the DFT code, with the same PAW files. A threshold shift is the vacuum step of a blank, which is the same stack with a layer of HfO₂, less this stack's.", "check_against_measurements": "This method missed its check: for six elements, differences between mean shifts were 0.32 V off, where 0.25 was allowed and predicting no change gives 0.44. That supports a large change's direction, and not its size. The other quantities are unchecked. No measured shift was compared for Ga. No measured shift was compared for V.", "limits": "There is no silicon channel, gate metal or fixed charge, and the layer was put at the interface by hand. The potentials have no explicit long-range electrostatics. PET-MAD's energies favour large dipoles more than r²SCAN's do, so it probably exaggerates differences between layers. The slab's free faces can set its gap. The melt's height is fixed by an assumed volume for each oxide, which the added thickness mostly repeats.", "note": "This is one small glass. Its step scatters from glass to glass by 0.6 to 1.2 V, depending on the layer, so only the mean of many is a prediction. A state's shares are as the DFT code divides it among the atoms, and another division would give other shares.", "zero_of_the_shifts": "The blank only adds HfO₂ to HfO₂, which should shift nothing, yet its vacuum step lies 0.26 ± 0.05 V from that of the stack with no layer, for an unknown cause. So the zero of these shifts is unsure by about that much, and those from the blank were mostly more negative than the measured ones. This layer's mean shift is negative from the blank and positive from the stack with no layer, so the calculation doesn't show which way it moves a threshold.", "threshold_shift_of_all_cells_V": {"mean": -0.063, "standard_error": 0.073, "cells": 124, "mean_from_the_stack_with_no_layer": 0.216}, "r2SCAN": {"vacuum_step_hafnia_less_silica_eV": -1.38, "slab_gap_eV": 1.999, "highest_filled_state_shares": {"O": 0.95, "Si": 0.0, "Hf": 0.05, "Ga": 0.0, "V": 0.0}, "lowest_empty_state_shares": {"O": 0.25, "Si": 0.0, "Hf": 0.02, "Ga": 0.0, "V": 0.73}, "threshold_shift_V": -0.205, "largest_force_left_eV_per_angstrom": 0.061, "dopants": {"Ga": {"effective_coordination_number": 4.41, "oxygen_bond_angstrom": 1.88, "share_of_its_oxygens_on_Si": 0.06, "share_of_its_oxygens_on_Hf": 0.69}, "V": {"effective_coordination_number": 3.82, "oxygen_bond_angstrom": 1.712, "share_of_its_oxygens_on_Si": 0.19, "share_of_its_oxygens_on_Hf": 0.38}}, "Si_O_Si_bridges": 45, "oxygens_on_one_Si": 6, "O_O_bonds": 0}, "structure_from_the_learned_potentials": {"cell_angstrom": [10.5, 10.5, 29.0], "elements": "O O Si O O O O Si O O O Si O O O Si O Si Si O O O O O O O Si O Si Si O O O Si O O Si O Si O Si O O O O Si O O Si O Si O O O O Si O O Si O O Si Si O O Si Si O Si Si O O O Hf O Hf O Hf Hf Hf Hf Hf O O O O O Hf O O O O O O O Hf O Hf O Hf O Hf O O Hf O Hf O Hf O O O Hf O O O O Hf O O O O O Hf O Hf Hf O O O Hf O Hf O O O O Hf O Hf O O O O O O Ga V Ga O O O O O O V O O V O Ga O O Ga O V O O", "tags": "011101100111100111110100110110010101000001100110000011000111101100001101111222121222221211121211222122211122121111222122121211211211111122222121111111111111111111111111", "positions_angstrom": [[8.967, 6.445, 8.142], [3.565, 3.129, 13.618], [0.244, 2.959, 13.696], [5.064, 6.618, 9.793], [9.405, 0.626, 8.028], [8.252, 6.086, 12.368], [9.404, 4.967, 10.321], [9.169, 3.607, 6.273], [5.308, 5.463, 5.314], [6.764, 6.004, 16.217], [7.821, 8.88, 12.458], [7.494, 7.421, 11.818], [3.43, 7.611, 11.538], [7.286, 8.563, 7.906], [1.901, 3.538, 7.555], [1.436, 1.929, 10.906], [8.621, 0.174, 10.645], [1.994, 4.318, 8.952], [9.746, 10.476, 9.476], [2.791, 9.386, 9.576], [4.008, 9.13, 7.395], [3.573, 4.72, 9.113], [6.119, 5.39, 7.747], [0.86, 5.498, 8.815], [4.571, 10.063, 11.302], [7.51, 1.145, 12.764], [3.455, 10.267, 8.39], [7.706, 3.513, 11.422], [3.231, 9.149, 11.112], [6.698, 5.622, 6.195], [3.082, 10.198, 5.233], [0.542, 0.784, 10.105], [2.336, 0.606, 7.566], [8.406, 10.378, 12.23], [7.866, 4.524, 5.848], [0.948, 2.145, 12.444], [9.377, 0.523, 6.401], [7.292, 7.122, 5.839], [1.704, 3.716, 5.952], [3.676, 7.601, 5.099], [1.979, 0.696, 5.972], [1.994, 9.736, 11.993], [5.935, 7.203, 12.163], [3.804, 6.419, 7.279], [4.608, 0.813, 8.913], [4.659, 4.327, 13.396], [5.637, 1.998, 11.106], [8.884, 2.026, 5.949], [8.414, 7.812, 8.816], [9.402, 3.874, 7.858], [4.685, 5.792, 8.47], [0.396, 0.261, 5.824], [1.416, 3.35, 10.118], [1.202, 3.892, 14.632], [2.661, 4.949, 5.39], [9.754, 5.168, 8.763], [0.123, 4.007, 5.591], [9.735, 3.992, 12.919], [6.737, 2.488, 12.191], [4.365, 5.124, 11.996], [7.734, 7.482, 10.229], [7.172, 8.71, 6.272], [8.802, 4.657, 11.784], [3.009, 1.556, 10.874], [8.358, 9.813, 5.903], [4.127, 9.036, 5.778], [3.829, 6.07, 5.696], [2.122, 2.226, 5.396], [4.682, 6.587, 11.378], [4.5, 1.034, 10.558], [5.762, 9.239, 5.606], [9.682, 8.855, 9.137], [3.63, 7.097, 19.954], [4.698, 5.83, 16.551], [2.302, 1.385, 15.501], [3.802, 9.461, 22.366], [0.301, 5.58, 23.846], [2.049, 1.624, 23.469], [3.744, 8.602, 18.546], [7.298, 4.217, 22.376], [5.398, 5.951, 19.83], [2.051, 6.877, 23.474], [9.04, 5.627, 21.894], [7.302, 8.025, 23.901], [9.038, 0.376, 21.883], [0.3, 8.023, 23.897], [3.768, 4.495, 20.208], [0.3, 4.214, 22.371], [4.007, 3.488, 16.388], [0.298, 7.745, 12.686], [5.798, 2.058, 18.018], [5.553, 8.347, 22.085], [5.661, 4.625, 18.266], [2.049, 5.626, 21.891], [9.739, 1.867, 17.851], [0.056, 8.5, 18.582], [7.298, 2.772, 23.898], [7.3, 9.463, 22.366], [9.047, 3.101, 22.082], [8.997, 5.815, 19.748], [9.049, 8.347, 22.082], [0.299, 9.462, 22.368], [7.294, 0.33, 23.84], [0.211, 4.441, 20.171], [7.229, 8.461, 18.625], [0.345, 1.754, 20.107], [9.046, 1.626, 23.468], [5.548, 3.1, 22.085], [2.203, 0.815, 19.785], [5.551, 5.629, 21.892], [2.109, 2.502, 18.47], [8.906, 9.846, 18.262], [9.723, 0.661, 16.266], [5.572, 9.753, 18.243], [3.802, 0.327, 23.839], [2.052, 3.097, 22.079], [0.3, 2.77, 23.892], [9.181, 0.695, 19.785], [5.547, 0.377, 21.881], [3.8, 8.022, 23.896], [7.237, 4.513, 20.312], [2.05, 8.347, 22.082], [7.209, 7.01, 20.024], [5.552, 6.876, 23.479], [3.905, 9.779, 20.256], [3.941, 3.316, 18.449], [5.548, 1.623, 23.469], [4.988, 1.208, 15.26], [0.234, 6.941, 19.954], [0.292, 0.329, 23.839], [5.66, 0.602, 19.746], [0.263, 9.717, 20.177], [1.963, 5.858, 19.508], [7.28, 9.709, 20.236], [4.031, 1.803, 19.894], [7.834, 0.47, 16.05], [7.297, 5.58, 23.856], [9.049, 6.877, 23.478], [3.797, 2.769, 23.898], [3.8, 4.214, 22.373], [2.047, 0.374, 21.886], [5.466, 7.257, 18.134], [3.8, 5.579, 23.848], [3.568, 7.827, 16.381], [9.846, 10.271, 13.046], [4.613, 5.395, 14.617], [0.617, 4.929, 15.966], [1.831, 8.126, 16.047], [0.375, 3.158, 18.722], [0.678, 4.792, 17.779], [8.442, 4.455, 18.131], [8.921, 7.286, 18.215], [0.358, 9.233, 16.615], [1.781, 9.048, 14.57], [9.302, 5.182, 15.58], [7.916, 4.782, 16.411], [10.058, 1.904, 14.76], [1.234, 6.675, 15.581], [3.607, 2.262, 15.175], [7.464, 1.784, 19.843], [6.448, 1.604, 16.241], [1.822, 7.575, 18.11], [3.245, 5.333, 17.904], [7.063, 3.339, 18.869], [7.252, 3.293, 15.978], [0.768, 9.188, 13.09], [2.358, 10.088, 18.261], [6.049, 3.442, 13.322]]}, "structure_after_r2SCAN": {"cell_angstrom": [10.5, 10.5, 29.0], "elements": "O O Si O O O O Si O O O Si O O O Si O Si Si O O O O O O O Si O Si Si O O O Si O O Si O Si O Si O O O O Si O O Si O Si O O O O Si O O Si O O Si Si O O Si Si O Si Si O O O Hf O Hf O Hf Hf Hf Hf Hf O O O O O Hf O O O O O O O Hf O Hf O Hf O Hf O O Hf O Hf O Hf O O O Hf O O O O Hf O O O O O Hf O Hf Hf O O O Hf O Hf O O O O Hf O Hf O O O O O O Ga V Ga O O O O O O V O O V O Ga O O Ga O V O O", "tags": "011101100111100111110100110110010101000001100110000011000111101100001101111222121222221211121211222122211122121111222122121211211211111122222121111111111111111111111111", "positions_angstrom": [[8.967, 6.445, 8.142], [3.444, 3.04, 13.371], [0.151, 2.923, 13.599], [5.014, 6.658, 9.779], [9.405, 0.626, 8.028], [8.206, 6.103, 12.36], [9.374, 4.985, 10.306], [9.169, 3.607, 6.273], [5.308, 5.463, 5.314], [6.64, 6.1, 15.978], [7.729, 8.903, 12.433], [7.442, 7.431, 11.8], [3.395, 7.647, 11.563], [7.286, 8.563, 7.906], [1.901, 3.538, 7.555], [1.398, 1.923, 10.854], [8.575, 0.179, 10.611], [1.992, 4.321, 8.946], [9.721, 10.47, 9.463], [2.796, 9.374, 9.564], [4.008, 9.13, 7.395], [3.575, 4.712, 9.107], [6.119, 5.39, 7.747], [0.86, 5.498, 8.815], [4.544, 10.096, 11.316], [7.427, 1.162, 12.71], [3.455, 10.267, 8.39], [7.652, 3.546, 11.401], [3.212, 9.177, 11.106], [6.698, 5.622, 6.195], [3.082, 10.198, 5.233], [0.517, 0.768, 10.073], [2.336, 0.606, 7.566], [8.322, 10.393, 12.188], [7.866, 4.524, 5.848], [0.855, 2.099, 12.371], [9.377, 0.523, 6.401], [7.292, 7.122, 5.839], [1.704, 3.716, 5.952], [3.676, 7.601, 5.099], [1.979, 0.696, 5.972], [1.955, 9.806, 11.925], [5.889, 7.187, 12.156], [3.804, 6.419, 7.279], [4.608, 0.813, 8.913], [4.517, 4.259, 13.29], [5.596, 2.042, 11.041], [8.884, 2.026, 5.949], [8.414, 7.812, 8.816], [9.402, 3.874, 7.858], [4.685, 5.792, 8.47], [0.396, 0.261, 5.824], [1.389, 3.356, 10.1], [1.151, 3.784, 14.553], [2.661, 4.949, 5.39], [9.754, 5.168, 8.763], [0.123, 4.007, 5.591], [9.715, 4.022, 12.844], [6.676, 2.514, 12.143], [4.286, 5.133, 11.93], [7.702, 7.488, 10.218], [7.172, 8.71, 6.272], [8.752, 4.687, 11.751], [2.97, 1.557, 10.824], [8.358, 9.813, 5.903], [4.127, 9.036, 5.778], [3.829, 6.07, 5.696], [2.122, 2.226, 5.396], [4.627, 6.606, 11.359], [4.467, 1.051, 10.54], [5.762, 9.239, 5.606], [9.676, 8.849, 9.146], [3.417, 7.176, 19.648], [4.539, 6.094, 16.336], [2.05, 1.076, 15.006], [3.566, 9.576, 22.114], [0.064, 5.695, 23.594], [1.813, 1.74, 23.217], [3.525, 8.712, 18.319], [7.061, 4.332, 22.124], [5.2, 6.013, 19.577], [1.814, 6.992, 23.222], [8.804, 5.743, 21.642], [7.066, 8.14, 23.649], [8.801, 0.492, 21.631], [0.063, 8.138, 23.644], [3.516, 4.605, 19.922], [0.063, 4.329, 22.119], [3.542, 3.104, 16.176], [0.183, 7.822, 12.355], [5.583, 2.128, 17.759], [5.316, 8.462, 21.833], [5.446, 4.688, 17.99], [1.812, 5.742, 21.638], [9.543, 1.907, 17.636], [-0.085, 8.597, 18.359], [7.061, 2.887, 23.646], [7.063, 9.578, 22.114], [8.81, 3.216, 21.83], [8.797, 5.925, 19.504], [8.812, 8.462, 21.83], [0.062, 9.577, 22.115], [7.058, 0.445, 23.588], [-0.038, 4.536, 19.937], [7.047, 8.55, 18.387], [0.09, 1.856, 19.931], [8.809, 1.742, 23.216], [5.312, 3.216, 21.832], [1.946, 0.916, 19.57], [5.315, 5.744, 21.64], [1.856, 2.576, 18.297], [8.745, 9.925, 17.992], [9.496, 0.648, 16.075], [5.346, 9.843, 18.003], [3.565, 0.442, 23.587], [1.815, 3.213, 21.827], [0.064, 2.886, 23.639], [8.954, 0.782, 19.538], [5.31, 0.493, 21.628], [3.564, 8.137, 23.644], [6.986, 4.615, 20.051], [1.814, 8.463, 21.83], [7.004, 7.111, 19.781], [5.315, 6.991, 23.227], [3.674, 9.886, 20.001], [3.723, 3.354, 18.14], [5.311, 1.738, 23.217], [4.806, 1.087, 14.998], [0.065, 7.029, 19.698], [0.055, 0.445, 23.587], [5.441, 0.704, 19.49], [0.013, 9.818, 19.961], [1.765, 5.901, 19.208], [7.08, 9.82, 19.97], [3.807, 1.882, 19.62], [7.612, 0.511, 15.832], [7.06, 5.696, 23.604], [8.812, 6.993, 23.226], [3.56, 2.885, 23.646], [3.564, 4.329, 22.121], [1.81, 0.49, 21.634], [5.296, 7.36, 17.917], [3.563, 5.695, 23.596], [3.417, 7.928, 16.168], [9.752, 10.29, 13.018], [4.418, 5.269, 14.553], [0.502, 4.904, 15.779], [1.628, 8.095, 15.838], [0.129, 3.227, 18.525], [0.528, 4.857, 17.593], [8.249, 4.544, 17.899], [8.742, 7.387, 18.0], [0.149, 9.186, 16.323], [1.683, 8.928, 14.34], [9.18, 5.145, 15.386], [7.742, 4.83, 16.168], [9.853, 1.938, 14.631], [1.113, 6.618, 15.338], [3.34, 2.031, 14.854], [7.241, 1.888, 19.582], [6.212, 1.637, 15.984], [1.624, 7.58, 17.817], [3.096, 5.366, 17.525], [6.846, 3.432, 18.597], [7.044, 3.337, 15.795], [0.668, 9.211, 12.91], [1.98, 10.08, 18.103], [5.946, 3.438, 13.266]]}, "run_times": ["melt and quench of 2 cells with the learned potential PET-MAD, 64 runs (168 atoms): 2,579 to 6,578 s each on 4 vCPUs (AMD EPYC, Intel Xeon).", "r²SCAN relaxation, 128 runs (168 atoms): 126 to 1,663 s each on 16 vCPUs (AMD EPYC, Intel Xeon).", "HSE06 single point, 4 runs (168 atoms): 616 to 1,709 s each on 16 vCPUs (AMD EPYC, Intel Xeon)."]}